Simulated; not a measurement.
{"material": "amorphous SiO₂/largely crystalline HfO₂ with an oxide layer of 75% Ta and 25% Cs", "family": "dipole layers between amorphous silica and largely crystalline hafnia", "design": {"dopant": "Ta", "codopant": "Cs", "share": 25}, "added_cations_1e14_per_cm2": {"Cs": 1.81, "Ta": 5.44}, "method": "Learned potentials made this structure. NEP89 quenched the two films, and PET-MAD relaxed them, and then, with every mass set to 25 u, melted the middle of the stack at 5000 K, held it at 3200 K for 4.5 ps, cooled it to 1400 K in 9 ps and then to 100 K, and relaxed it. r²SCAN at 500 eV (PAW, Γ point, dipole correction) then relaxed it for up to 12 steps, towards 0.12 eV/Å. Atoms tagged 0 stayed where the potentials put them, and those tagged 2 moved as one body. The undoped stacks' and crystalline oxides' values were calculated beforehand in the DFT code, with the same PAW files. A threshold shift is the vacuum step of a blank, which is the same stack with a layer of HfO₂, less this stack's.", "check_against_measurements": "This method missed its check: for six elements, differences between mean shifts were 0.32 V off, where 0.25 was allowed and predicting no change gives 0.44. That supports a large change's direction, and not its size. The other quantities are unchecked. No measured shift was compared for Cs.", "limits": "There is no silicon channel, gate metal or fixed charge, and the layer was put at the interface by hand. The potentials have no explicit long-range electrostatics. PET-MAD's energies favour large dipoles more than r²SCAN's do, so it probably exaggerates differences between layers. The slab's free faces can set its gap. The melt's height is fixed by an assumed volume for each oxide, which the added thickness mostly repeats.", "note": "This is one small glass. Its step scatters from glass to glass by 0.6 to 1.2 V, depending on the layer, so only the mean of many is a prediction. A state's shares are as the DFT code divides it among the atoms, and another division would give other shares.", "zero_of_the_shifts": "The blank only adds HfO₂ to HfO₂, which should shift nothing, yet its vacuum step lies 0.26 ± 0.05 V from that of the stack with no layer, for an unknown cause. So the zero of these shifts is unsure by about that much, and those from the blank were mostly more negative than the measured ones.", "threshold_shift_of_all_cells_V": {"mean": -0.837, "standard_error": 0.093, "cells": 128, "mean_from_the_stack_with_no_layer": -0.572}, "r2SCAN": {"vacuum_step_hafnia_less_silica_eV": -0.664, "slab_gap_eV": 4.103, "highest_filled_state_shares": {"O": 0.95, "Si": 0.0, "Hf": 0.04, "Ta": 0.0, "Cs": 0.0}, "lowest_empty_state_shares": {"O": 0.38, "Si": 0.0, "Hf": 0.1, "Ta": 0.51, "Cs": 0.01}, "threshold_shift_V": -0.11, "largest_force_left_eV_per_angstrom": 0.07, "dopants": {"Cs": {"effective_coordination_number": 5.41, "oxygen_bond_angstrom": 3.104, "share_of_its_oxygens_on_Si": 0.33, "share_of_its_oxygens_on_Hf": 0.5}, "Ta": {"effective_coordination_number": 4.92, "oxygen_bond_angstrom": 1.934, "share_of_its_oxygens_on_Si": 0.15, "share_of_its_oxygens_on_Hf": 0.69}}, "Si_O_Si_bridges": 46, "oxygens_on_one_Si": 4, "O_O_bonds": 0}, "structure_from_the_learned_potentials": {"cell_angstrom": [10.5, 10.5, 30.0], "elements": "O O O O O O Si O O O O Si O Si O O O O O O Si Si O O O Si O O Si Si O O Si O O O Si Si O O O Si O Si O Si O O O O O Si Si Si O O Si Si O Si O Si O Si O O O Si O O O Si O O O Hf O O O Hf Hf Hf O O O Hf Hf O O O O O O O O O O O Hf O O Hf O Hf O Hf O O Hf Hf O O Hf O O Hf Hf Hf O O O O O Hf Hf Hf O O O O O O Hf O O O Hf Hf O O Hf Hf O O Ta O O Ta O O O O Cs O O Ta O O O O Ta Ta Cs O O Ta O O", "tags": "100011010110110101000100011010111101001101001011100110001101101100100010121122221211212212122221111112212112212121122112222121111212211211122212111111111111111111111111", "positions_angstrom": [[0.354, 4.78, 13.276], [0.661, 9.747, 8.251], [6.392, 0.08, 5.986], [7.056, 6.276, 7.876], [9.601, 1.09, 11.774], [6.611, 4.354, 9.718], [3.548, 4.322, 8.497], [1.626, 0.312, 12.989], [1.014, 5.761, 5.628], [2.309, 8.244, 9.873], [5.627, 0.183, 13.838], [2.032, 4.522, 5.927], [4.717, 6.588, 11.649], [6.602, 9.429, 10.071], [0.21, 8.219, 6.133], [8.759, 2.163, 9.536], [8.786, 9.761, 6.975], [3.648, 5.328, 9.722], [6.623, 9.384, 8.4], [3.448, 2.837, 9.145], [7.683, 5.137, 8.806], [5.238, 9.517, 12.758], [4.848, 4.446, 7.528], [6.923, 8.059, 6.05], [3.56, 4.6, 5.275], [10.309, 6.084, 9.65], [5.047, 3.996, 11.711], [0.083, 6.417, 8.039], [1.819, 9.738, 9.353], [8.781, 2.547, 8.0], [6.907, 7.866, 10.517], [2.653, 4.898, 12.122], [2.153, 9.357, 13.494], [3.705, 9.184, 13.089], [0.452, 0.403, 5.872], [1.129, 2.695, 11.944], [10.4, 6.648, 6.429], [6.131, 1.59, 6.553], [0.63, 4.906, 10.461], [6.202, 8.156, 13.0], [1.228, 3.154, 5.478], [1.131, 4.329, 11.94], [7.602, 1.926, 7.112], [0.953, 1.858, 6.439], [10.441, 7.41, 10.568], [5.069, 4.354, 5.921], [8.753, 5.738, 9.831], [5.348, 9.787, 11.12], [7.433, 2.742, 11.667], [2.431, 1.623, 7.048], [10.278, 2.245, 7.493], [0.451, 1.383, 12.63], [8.32, 1.518, 10.931], [3.51, 1.493, 8.24], [5.62, 2.829, 5.601], [5.017, 1.381, 7.706], [6.28, 7.04, 11.782], [6.623, 4.121, 11.324], [8.871, 6.285, 5.943], [3.986, 5.185, 11.293], [0.919, 9.955, 10.705], [7.275, 6.494, 6.284], [7.055, 5.586, 12.034], [1.13, 8.352, 11.054], [2.263, 4.556, 7.539], [8.531, 4.134, 7.868], [7.602, 0.118, 10.542], [10.399, 9.663, 6.805], [6.222, 5.468, 5.529], [3.064, 0.186, 9.05], [1.402, 8.183, 12.618], [7.186, 9.444, 6.865], [1.13, 4.585, 17.217], [4.005, 10.29, 24.713], [5.922, 9.77, 19.025], [9.29, 8.029, 20.541], [9.241, 2.644, 22.711], [7.501, 7.85, 24.667], [7.507, 10.293, 24.716], [5.752, 3.891, 24.295], [5.844, 2.768, 20.624], [7.504, 1.233, 23.19], [0.667, 9.051, 20.151], [9.045, 1.498, 18.944], [4.002, 2.598, 24.662], [0.494, 0.06, 18.683], [4.007, 6.478, 23.189], [9.254, 0.114, 22.902], [0.613, 3.925, 20.304], [4.001, 5.041, 24.721], [3.773, 8.996, 20.065], [2.247, 2.637, 22.71], [0.507, 5.037, 24.725], [9.249, 7.891, 22.71], [5.756, 0.115, 22.898], [7.607, 3.918, 20.824], [5.316, 4.478, 19.858], [1.212, 1.825, 17.539], [2.191, 2.45, 20.496], [7.425, 6.744, 21.066], [9.189, 2.83, 16.24], [5.756, 9.143, 24.288], [5.75, 2.641, 22.707], [4.036, 5.534, 18.647], [7.502, 5.042, 24.725], [9.39, 2.864, 20.517], [6.82, 4.564, 17.619], [0.497, 2.595, 24.666], [9.251, 3.892, 24.3], [5.649, 8.07, 20.527], [5.756, 5.362, 22.905], [4.092, 1.802, 21.061], [7.504, 6.481, 23.195], [4.079, 6.76, 21.113], [3.908, 4.548, 16.897], [2.258, 9.14, 24.288], [0.508, 6.475, 23.193], [7.718, 2.856, 17.587], [9.069, 4.117, 18.802], [2.263, 7.887, 22.703], [7.496, 2.599, 24.668], [4.011, 7.848, 24.661], [9.255, 5.365, 22.913], [2.224, 7.746, 20.622], [4.004, 1.229, 23.188], [0.317, 5.455, 18.828], [0.376, 6.706, 21.06], [7.542, 1.36, 21.11], [0.382, 1.444, 20.998], [0.512, 7.846, 24.66], [4.037, 1.605, 17.542], [2.255, 5.359, 22.903], [9.255, 9.144, 24.293], [10.154, 0.025, 16.733], [9.047, 6.638, 19.087], [0.505, 10.286, 24.718], [7.357, 5.412, 19.434], [3.848, 10.269, 18.409], [2.932, 3.549, 18.958], [2.252, 0.111, 22.899], [0.503, 1.227, 23.192], [2.253, 3.891, 24.295], [7.484, 9.239, 20.93], [5.756, 7.89, 22.703], [5.079, 0.964, 15.585], [6.496, 1.814, 18.927], [6.639, 1.764, 16.182], [2.048, 7.83, 16.562], [1.816, 6.424, 15.198], [2.244, 6.152, 19.374], [2.318, 0.739, 19.479], [3.838, 2.308, 15.246], [5.687, 5.134, 14.866], [5.794, 6.816, 18.966], [10.254, 1.512, 14.084], [0.05, 1.674, 15.928], [9.014, 9.511, 18.992], [9.506, 5.621, 15.624], [4.649, 9.893, 16.496], [2.069, 9.497, 17.728], [7.546, 0.124, 19.593], [0.605, 4.996, 15.231], [8.23, 8.143, 16.364], [1.446, 3.07, 15.374], [3.597, 7.184, 17.311], [2.793, 3.033, 16.968], [0.624, 7.226, 17.551], [1.912, 9.131, 15.055]]}, "structure_after_r2SCAN": {"cell_angstrom": [10.5, 10.5, 30.0], "elements": "O O O O O O Si O O O O Si O Si O O O O O O Si Si O O O Si O O Si Si O O Si O O O Si Si O O O Si O Si O Si O O O O O Si Si Si O O Si Si O Si O Si O Si O O O Si O O O Si O O O Hf O O O Hf Hf Hf O O O Hf Hf O O O O O O O O O O O Hf O O Hf O Hf O Hf O O Hf Hf O O Hf O O Hf Hf Hf O O O O O Hf Hf Hf O O O O O O Hf O O O Hf Hf O O Hf Hf O O Ta O O Ta O O O O Cs O O Ta O O O O Ta Ta Cs O O Ta O O", "tags": "100011010110110101000100011010111101001101001011100110001101101100100010121122221211212212122221111112212112212121122112222121111212211211122212111111111111111111111111", "positions_angstrom": [[0.314, 4.984, 13.226], [0.661, 9.747, 8.251], [6.392, 0.08, 5.986], [7.056, 6.276, 7.876], [9.613, 1.192, 11.784], [6.599, 4.377, 9.717], [3.548, 4.322, 8.497], [1.728, 0.478, 12.817], [1.014, 5.761, 5.628], [2.258, 8.283, 9.934], [5.566, 0.324, 13.734], [2.032, 4.522, 5.927], [4.735, 6.663, 11.59], [6.619, 9.474, 10.065], [0.21, 8.219, 6.133], [8.752, 2.185, 9.537], [8.786, 9.761, 6.975], [3.648, 5.344, 9.709], [6.623, 9.384, 8.4], [3.448, 2.837, 9.145], [7.683, 5.137, 8.806], [5.214, 9.604, 12.708], [4.848, 4.446, 7.528], [6.923, 8.059, 6.05], [3.56, 4.6, 5.275], [10.291, 6.147, 9.65], [5.036, 4.063, 11.715], [0.083, 6.417, 8.039], [1.803, 9.763, 9.364], [8.781, 2.547, 8.0], [6.952, 7.925, 10.518], [2.654, 5.038, 12.128], [2.154, 9.525, 13.411], [3.686, 9.211, 13.01], [0.452, 0.403, 5.872], [1.112, 2.855, 11.911], [10.4, 6.648, 6.429], [6.131, 1.59, 6.553], [0.665, 5.018, 10.443], [6.188, 8.245, 12.971], [1.228, 3.154, 5.478], [1.13, 4.48, 11.94], [7.602, 1.926, 7.112], [0.953, 1.858, 6.439], [10.36, 7.488, 10.56], [5.069, 4.354, 5.921], [8.749, 5.745, 9.829], [5.341, 9.839, 11.064], [7.425, 2.795, 11.665], [2.431, 1.623, 7.048], [10.278, 2.245, 7.493], [0.496, 1.515, 12.578], [8.317, 1.57, 10.943], [3.51, 1.493, 8.24], [5.62, 2.829, 5.601], [5.017, 1.381, 7.706], [6.289, 7.111, 11.764], [6.612, 4.176, 11.327], [8.871, 6.285, 5.943], [3.989, 5.258, 11.285], [0.84, 10.026, 10.66], [7.275, 6.494, 6.284], [7.056, 5.65, 12.014], [1.036, 8.437, 11.068], [2.263, 4.556, 7.539], [8.531, 4.134, 7.868], [7.622, 0.154, 10.558], [10.399, 9.663, 6.805], [6.222, 5.468, 5.529], [3.064, 0.186, 9.05], [1.294, 8.35, 12.638], [7.186, 9.444, 6.865], [1.087, 4.896, 17.104], [4.016, 10.612, 24.555], [5.936, 10.06, 18.884], [9.288, 8.342, 20.394], [9.252, 2.965, 22.554], [7.512, 8.171, 24.51], [7.518, 10.614, 24.558], [5.764, 4.212, 24.138], [5.855, 3.086, 20.474], [7.515, 1.554, 23.032], [0.685, 9.361, 20.052], [9.014, 1.828, 18.79], [4.014, 2.919, 24.505], [0.524, 0.384, 18.635], [4.019, 6.799, 23.032], [9.265, 0.435, 22.744], [0.627, 4.23, 20.176], [4.013, 5.362, 24.563], [3.784, 9.283, 19.909], [2.258, 2.958, 22.552], [0.519, 5.358, 24.567], [9.26, 8.212, 22.552], [5.767, 0.436, 22.74], [7.616, 4.23, 20.681], [5.328, 4.791, 19.727], [1.242, 2.162, 17.46], [2.219, 2.765, 20.33], [7.428, 7.057, 20.908], [9.201, 3.168, 16.062], [5.768, 9.464, 24.13], [5.761, 2.962, 22.549], [4.033, 5.817, 18.513], [7.514, 5.363, 24.567], [9.394, 3.182, 20.367], [6.822, 4.807, 17.486], [0.509, 2.916, 24.508], [9.262, 4.213, 24.142], [5.663, 8.365, 20.367], [5.767, 5.683, 22.748], [4.109, 2.13, 20.913], [7.515, 6.802, 23.037], [4.095, 7.064, 20.956], [3.883, 4.871, 16.73], [2.269, 9.461, 24.13], [0.519, 6.796, 23.035], [7.73, 3.115, 17.433], [9.078, 4.428, 18.666], [2.274, 8.208, 22.545], [7.508, 2.92, 24.51], [4.022, 8.169, 24.503], [9.267, 5.686, 22.755], [2.242, 8.037, 20.466], [4.015, 1.55, 23.03], [0.297, 5.774, 18.733], [0.376, 7.007, 20.886], [7.557, 1.679, 20.96], [0.386, 1.73, 20.781], [0.524, 8.167, 24.502], [4.063, 1.882, 17.348], [2.267, 5.68, 22.745], [9.266, 9.465, 24.135], [10.16, 0.354, 16.695], [9.032, 6.956, 18.945], [0.517, 10.608, 24.561], [7.362, 5.712, 19.282], [3.868, 10.555, 18.27], [2.978, 3.838, 18.795], [2.263, 0.432, 22.741], [0.514, 1.548, 23.035], [2.265, 4.212, 24.138], [7.483, 9.557, 20.807], [5.768, 8.211, 22.545], [5.065, 1.235, 15.464], [6.482, 2.113, 18.784], [6.659, 1.995, 16.024], [2.035, 8.136, 16.482], [1.726, 6.744, 15.109], [2.26, 6.411, 19.259], [2.379, 1.04, 19.359], [3.866, 2.614, 15.078], [5.81, 5.44, 14.836], [5.81, 7.113, 18.807], [10.367, 1.592, 14.059], [0.076, 1.979, 15.873], [9.037, 9.836, 18.895], [9.436, 5.978, 15.513], [4.64, 10.153, 16.369], [2.073, 9.803, 17.632], [7.548, 0.432, 19.464], [0.532, 5.306, 15.179], [8.276, 8.553, 16.135], [1.455, 3.369, 15.26], [3.588, 7.48, 17.199], [2.827, 3.327, 16.791], [0.628, 7.556, 17.502], [1.904, 9.443, 14.983]]}, "run_times": ["melt and quench of 2 cells with the learned potential PET-MAD, 64 runs (168 atoms): 2,110 to 6,771 s each on 4 vCPUs (AMD EPYC, Intel Xeon).", "r²SCAN relaxation, 128 runs (168 atoms): 144 to 1,174 s each on 16 vCPUs (AMD EPYC, Intel Xeon).", "HSE06 single point, 4 runs (168 atoms): 467 to 1,101 s each on 16 vCPUs (AMD EPYC)."]}